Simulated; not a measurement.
{"formula": "Ag3SbSe4", "space_group": "Pmn2_1", "property": "band gap's change with temperature", "method": {"name": "the non-adiabatic theory of Allen, Heine and Cardona, with r²SCAN's electrons and harmonic phonons from displaced atoms in a supercell", "program": "VASP 6.6.1, with our DFT code for the Born charges and the electronic permittivity; UPET 0.3.1 for the learned potentials; phonopy 4.13.0 to test the phonons; and our own scripts for the force constants, the longest polar waves and Fröhlich's estimate", "known_error": "In our tests on tetrahedral group IV, III–V and II–VI semiconductors, 12 slopes near 300 K were typically 12% off measurement, mostly too gentle, and 15 zero-point shifts 40% off (most against the values in Miglio et al., arXiv:2011.12765), mostly too large in size, but other crystals may err far more: in LiH the method missed nearly all of the gap's measured fall from 0 to 300 K."}, "notes": ["The phonons were calculated in one supercell, of 128 atoms and with one wave vector for its electrons, and interpolated to a mesh of 10×10×12, with a correction for longer polar waves.", "The interpolation has the atoms' dipoles but not their quadrupoles, which overstates the piezoelectric coupling to sound, and can steepen the gap's fall by a few hundredths of a meV/K.", "With Sb, spin–orbit coupling can change an edge and its shift.", "Each shift, and each change of the cell, is from the static crystal, whose atoms are at rest. A band edge's shift is positive upward in energy. The edges' wave vectors are the ground state's, and a real or warm crystal may order its valleys otherwise. Excitons, spin–orbit coupling and the phonons' anharmonicity are left out.", "The vibrations are calculated without rVV10, in the cell that was relaxed with it.", "The real gap of some compounds of Ag widens with warming. If this is such a crystal, even the slope's sign may be wrong. After our tests, and with our DFT code, this method gave PbTe +0.03 meV/K in all and −0.08 at a fixed lattice, against a measured +0.3 to +0.5 (quoted in arXiv:1809.02643).", "Fröhlich's binding, αħω, is what the field of the polar phonons alone would give a carrier at its band edge, and is only for comparison. Its mass is the square of the mean of √m over directions and over the edge's bands, a polar phonon's energy from the edge.", "The remaining notes are on the crystal's structure and ground state.", "r²SCAN+rVV10 puts Cu's and Ag's filled d levels too high, so such a compound's gap is typically 0.6 to 1.1 eV too narrow, and can close."], "caution": "Some of these results are doubtful; see the notes after them.", "values": {"slope_at_300_K_meV_per_K": null, "zero_point_shift_meV": null, "shift_at_300_K_meV": null}, "structure": {"cell": {"a": 8.137, "b": 7.531, "c": 6.805}, "sites": [["Ag", "2a", 0, 0.1641, 0], ["Ag", "4b", 0.203, 0.2804, 0.3669], ["Sb", "2a", 0, 0.8039, 0.3981], ["Se", "2a", 0, 0.0964, 0.5783], ["Se", "2a", 0, 0.8192, 0.0285], ["Se", "4b", 0.2454, 0.6238, 0.5025]], "relaxed_in": "r²SCAN+rVV10", "starting_structure": "a guess, made by putting other elements into another crystal's structure, and relaxing or resizing it with learned potentials"}, "ground_state": {"method": "r²SCAN+rVV10", "program": "our DFT code", "energy_above_hull_meV_per_atom": 46, "band_gap_eV": 0.34, "band_gap_with_spin_orbit_eV": 0.33, "magnetic_order": "none"}, "notes_on_the_results": {"notes": ["No value is given.", "In r²SCAN a phonon branch is imaginary or nearly so between the wave vectors that were calculated.", "Either the crystal is close to a distortion or the interpolation fails, and harmonic averages can't be trusted.", "The run's numbers follow all the same, and may be far off.", "Relaxed again for the vibrations, in the same cell, the atoms move by up to 0.02 Å.", "At a fixed lattice, zero-point motion moves the valence edge (at Γ) by +18 meV and the conduction edge (at Γ) by −16, and so the gap by −34.", "At 300 K these are +2, −44 and −46 meV.", "For comparison, the long-range field of polar phonons alone would bind a hole by 9 meV (α = 0.56, with ⟨√m⟩² = 0.87 electron masses), and an electron by 3 meV (α = 0.2, with ⟨√m⟩² = 0.12 electron masses).", "That is Fröhlich's αħω, with ε∞ = 10.2, ε₀ = 12.8 and a mean polar phonon of 16 meV.", "The phonons' mean energy is 14 meV.", "The atoms' root mean square displacements along one axis at 0 and 300 K are, in pm: Se 5.1 and 16.7; Ag 5.9 and 22.0; Sb 4.1 and 13.1.", "The crystal distorts, or has imaginary modes at rest or under a slight strain, in the learned potential PET-OMAD, which relaxes the structure in place of DFT.", "The thermal expansion is left out, since in the learned potential PET-MAD, which relaxes the structure in place of DFT, some modes change so steeply with strain that the approximation fails by 300 K, as it does near a soft mode or in a very anharmonic crystal.", "Taken at face value it gives a mean linear coefficient of 26.0 × 10⁻⁶/K.", "Without the expansion there are no totals.", "At a fixed lattice, the gap changes by −0.094 meV/K near 300 K.", "None of these shifts is settled.", "Halving that mesh moves the shifts at 0 and 300 K by 9 and 6 meV, and the slope by 0.01 meV/K.", "Another valley lies close to the valence edge, and may shift differently.", "The gap is narrower than any on which the supercell's one wave vector has been tested, so that may screen the vibrations wrongly.", "Some phonons come out imaginary or next to zero from the interpolation, and the imaginary ones are left out.", "Ag moves so far that anharmonicity, which is left out, probably matters at 300 K.", "In a first supercell, of 64 atoms, a phonon branch came out imaginary or nearly so between the calculated wave vectors, so the run was repeated in one of 128 atoms, whose result this is.", "In the first supercell the gap's shifts at a fixed lattice, at 0 and 300 K, were −34 and −47 meV, with a slope of −0.100 meV/K, and may be far off.", "In VASP's runs for the vibrations, the gap between the wave vectors of the ground state's edges is 0.31 eV before any shift.", "The remaining notes are on the crystal's structure and ground state.", "The crystal's relaxation moved far from the starting structure.", "The ground state's band edges weren't searched for again with spin–orbit coupling, so its gap with that may be too wide."]}, "run_times": {"this_property": ["Our DFT code, r²SCAN single point (16 atoms, 96 k-points): 41 s on 4 vCPUs (AMD EPYC).", "Our DFT code, r²SCAN DFPT permittivity and Born charges with their ground state (16 atoms, 96 k-points, further k-points of its own for the field's response): 2.5 min on 16 vCPUs (AMD EPYC).", "The learned potential PET-OMAD, relaxation (16 atoms): 14 s on 4 vCPUs (AMD EPYC).", "The learned potential PET-MAD, relaxation, and quasi-harmonic phonons in supercells (16-atom unit cell): 3.4 min on 4 vCPUs (AMD EPYC).", "Our DFT code, r²SCAN+rVV10 single point with band energies (16 atoms, 54 k-points, bands at 7 k-points): 44 s on 4 vCPUs (Intel Xeon)."]}}